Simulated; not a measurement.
{"formula": "KAgUCl6", "space_group": "P-31c", "property": "magnetic ground state among collinear orders", "method": {"name": "r²SCAN+U (U = 1 eV on uranium)", "program": "dft", "known_error": "On oxides and halides of Ce and uranium we have tested it on only two measured magnets, which are too few to give its error."}, "notes": ["The moments are spins alone, and a site's is that within a sphere whose radius is about 0.4 of its atom's shortest bond.", "The values with spin–orbit coupling rest on a further run, with no atom moved and the spins started along c. All the others leave it out. A small change in an actinide's spin doesn't show that the coupling matters little.", "The moments on uranium are the spins alone, without the orbital moment, which opposes the spin and is usually as large or larger. The real moments on uranium, and their order, may be quite different, or they may vanish.", "In our tests on UO₂, CeO₂ and CeF₃, the gap in r²SCAN+U was about 1 to 3 eV too narrow (against the measured gaps in Chen and Kaltsoyannis, J. Phys. Chem. C 126, 11426, 2022; Lukens et al., Chemical Science, 2023; and Itoh et al., Journal of Luminescence, 2009).", "With spin–orbit coupling a gap in r²SCAN+U is usually too narrow, so it needn't be nearer the real one than the gap without."], "caution": "Some of these results are doubtful; see the notes after them.", "values": {"magnetic_order": "ferromagnetic", "kind_of_order_is_decided_in_this_method": false, "net_moment_μB_per_formula_unit": 2.0, "magnetisation_T": 0.081, "site_moments_μB": {"U": 1.89}, "with_spin_orbit": {"sizes_of_spin_moments_μB": {"U": 1.78}, "net_spin_moment_μB_per_formula_unit": 1.9}, "without_it_on_the_same_k_points": {"sizes_of_spin_moments_μB": {"U": 1.89}, "net_spin_moment_μB_per_formula_unit": 2.0}, "list_of_orders": [{"order": "parallel spins", "energy_meV_per_magnetic_atom": 0}, {"order": "spins opposed in none of the U–U pairs at 6.88 Å and half at 8.04 Å", "energy_meV_per_magnetic_atom": 0.0}, {"order": "spins opposed in none of the U–U pairs at 6.88 Å and all at 8.04 Å", "energy_meV_per_magnetic_atom": 0.0}, {"order": "spins opposed in 2/3 of the U–U pairs at 6.88 Å and half at 8.04 Å", "energy_meV_per_magnetic_atom": 0.1}]}, "structure": {"cell": {"a": 6.88, "c": 13.974}, "sites": [["K", "2b", 0, 0, 0], ["Ag", "2c", "1/3", "2/3", 0.25], ["U", "2d", "2/3", "1/3", 0.25], ["Cl", "12i", 0.0135, 0.3655, 0.6387]], "relaxed_in": "r²SCAN+U (U = 1 eV on uranium)", "starting_structure": "a calculated one from the Alexandria database"}, "ground_state": {"method": "r²SCAN+U", "program": "dft", "energy_above_hull_meV_per_atom": 2}, "notes_on_the_results": {"notes": ["By their coarse meshes of k-points, the list's energies can be several meV off.", "The lowest orders that were compared lie within 1 meV per magnetic atom of each other, so in this method the crystal would order only below about 10 K, if at all, unless other pairs of spins couple more strongly.", "The magnetic order is undecided, since the lowest states are too close to rank with confidence. One of them has opposed spins and no net moment, and the values are for another.", "This is the lowest state found from seven collinear starts. The list's distances and energies, per U, are from rougher runs with fewer k-points, on the structure relaxed from parallel spins. The list leaves out further states, from +0.1 up.", "The electrons with a U may settle in several states, and this is the lowest that a search found in this cell."]}}